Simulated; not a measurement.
{"formula": "YbAg3Cl6", "space_group": "P-1", "property": "refractive index and optical absorption", "method": {"name": "r²SCAN+rVV10 by independent particles, moved to HSE06's gap, without excitons, local fields, phonons or spin–orbit coupling", "program": "dft", "known_error": "We have no test on compounds of ytterbium, and in our tests on 54 other crystals with direct gaps over 1.2 eV, it missed the refractive index measured below the gap by 3% on average."}, "notes": ["Spin–orbit coupling, which is left out, splits a partly filled f shell, and may change the gap and this spectrum markedly.", "The onsets share the error of HSE06's gap. We have no test on such magnets, and in our tests on 44 magnetic insulators of 3d metals HSE06 missed the measured gap by 0.7 eV on average.", "The remaining notes are on the crystal's structure and ground state.", "r²SCAN binds trivalent Yb too weakly, by about 0.6 eV for each Yb atom beyond its usual error, and divalent YbCl₂ by 0.4, in our tests against measurement. It also puts Yb's filled 4f levels too high, which narrows the gap of a compound of divalent Yb or closes it.", "Beside the open 4f shell of trivalent Ce, Eu or Yb, the gap in r²SCAN+rVV10 usually opens at the 4f levels, and was 4 to 8 times too narrow in our tests on five oxides.", "r²SCAN+rVV10 can choose the wrong magnetic order, or give one to a crystal that really has none."], "caution": "Some of these results are doubtful; see the notes after them.", "structure": {"cell": {"a": 6.782, "b": 6.743, "c": 7.159, "alpha": 63.16, "beta": 90.77, "gamma": 60.27}, "sites": [["Ag", "1a", 0, 0, 0], ["Ag", "2i", 0.307, 0.3907, 0.9162], ["Yb", "1f", 0.5, 0, 0.5], ["Cl", "2i", 0.1104, 0.149, 0.2487], ["Cl", "2i", 0.2609, 0.1369, 0.7524], ["Cl", "2i", 0.3973, 0.4857, 0.2472]], "relaxed_in": "r²SCAN+rVV10", "starting_structure": "a calculated one from the Alexandria database"}, "values": {"onset_of_direct_absorption_at_1_per_μm_eV": 2.21, "onset_above_band_gap_eV": 0.02, "onset_of_direct_absorption_at_10_per_μm_eV": 2.21, "direct_absorption_at_589_nm_per_μm": 0, "efficiency_of_an_ideal_solar_cell_0.5_μm_thick_by_direct_absorption_percent": 17.7}, "ground_state": {"method": "r²SCAN+rVV10", "program": "dft", "energy_above_hull_meV_per_atom": 4, "magnetic_order": "antiferromagnetic"}, "notes_on_the_results": {"notes": ["The shift to HSE06's gap, of 2.02 eV, is probably set by d or f levels. It would then be false for the other transitions, and this spectrum far from the real one.", "Every transition is moved up by 2.02 eV, which makes the least direct gap 2.21 eV, as in HSE06. That is also its band gap, to within 0.02 eV.", "The transition across r²SCAN+rVV10's least direct gap is weak: its Kane energy 2|p|²/m is 0.02 eV, as a mean over polarisations. No transition at that point up to 3.0 eV higher has a mean Kane energy of 1 eV. But absorption is strong just above that gap, so the transition across the least direct gap doesn't describe the edge.", "Up to 9 eV, the mean ε₂, smoothed by 0.1 eV, has peaks of 11 at 2.3 eV, 0.50 at 3.4 eV, 0.19 at 4.5 eV and 3.5 at 7.7 eV.", "The mean index doesn't rise from 656 nm to 486, where it is 2.61 and 1.74, so it has no Abbe number.", "Sunlight (AM1.5G) offers 10.8 mA/cm² above the band gap of 2.19 eV, of which a film 500 nm thick on a mirror, with no reflection at its front, absorbs 10.2. With only the radiative loss of a perfect absorber with that gap, a film's efficiency would be 17.7%. That is as uncertain as the absorption near the edge.", "The shift exceeds the gap that it corrects, so the strength of the absorption near the edge is uncertain. Where that absorption is strong, the index is uncertain too, even at long wavelengths. In a magnet one shift for all transitions is crude, and those within an ion's own shell, which colour many such crystals, are missing. r²SCAN+rVV10 misplaces the f levels of Yb, so the transitions from or to them are unreliable."]}, "run_times": {"this_property": ["HSE06 single point with band energies (20 atoms, 18 k-points, bands at 10 k-points, spin-polarised): 81 min on 16 vCPUs (Intel Xeon).", "r²SCAN+rVV10 single point with independent-particle optics (20 atoms, 192 k-points, 99 empty bands, k·p interpolation between the k-points, spin-polarised): 3.0 h on 16 vCPUs (Intel Xeon).", "r²SCAN+rVV10 single point with independent-particle optics (20 atoms, 192 k-points, 1 k-point for the optics, 35 empty bands, spin-polarised): 16 min on 32 vCPUs (Intel Xeon).", "r²SCAN+rVV10 single point with independent-particle optics, with its SCF unconverged (20 atoms, 192 k-points, 1 k-point for the optics, 35 empty bands, spin-polarised): 16 min on 16 vCPUs (Intel Xeon).", "Together these used 82 vCPU-hours."]}}